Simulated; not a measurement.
{"formula": "Mg2CdSe3", "space_group": "Cc", "property": "point defect", "of": {"defect": "Tm on Cd's site"}, "method": {"name": "HSE06 supercell at one k-point, with the atoms held where r²SCAN+rVV10 left them after a search in PBEsol, and corrected for its size, with the 4f electrons of Tm held in the core, as many as Tm³⁺ has", "program": "VASP 6.6.1, with our DFT code for the band gap and the permittivities, and pydefect 0.10.1 for the correction", "known_error": "This sort of defect wasn't checked systematically, but donors' levels deeper than 0.1 eV were 0.3 eV from measured ones on average, and anion vacancies' 0.5 eV; any level at which the 4f shell of Tm gains or loses an electron is missing, and so is any charge that needs one."}, "notes": ["Charges from +1 to −1 were calculated, in a supercell of 48 atoms whose images lie 11.2 Å apart. There, at one mean-value k-point, away from Γ, VASP relaxed nine defect structures with PBEsol, and then, with r²SCAN+rVV10, the best at each charge that the defect held. A relaxation stops, often at its first step in the second functional, once it is predicted to gain under 4 meV more in the first or 8 meV in the second, and that gain is counted. One that runs out of steps may have up to 50 meV left. The size correction (after Kumagai and Oba) uses a static permittivity of 7.5.", "The 4f electrons of Tm are held in the core, so any band edge, level or trapping that they would bring is left out.", "Only the nearest neighbours are listed, so longer bonds may be left out.", "The remaining notes are on the crystal's structure and ground state.", "The gap in r²SCAN+rVV10 is typically 20 to 30% too narrow, by our tests."], "caution": "Some of these results are doubtful; see the notes after them.", "structure": {"cell": {"a": 7.327, "b": 12.691, "c": 7.33, "beta": 109.48}, "sites": [["Mg", "4a", 0, 0.0828, 0], ["Mg", "4a", 0.0017, 0.2488, 0.5], ["Cd", "4a", 0.0019, 0.415, 0.001], ["Se", "4a", 0.3707, 0.0874, 0.1184], ["Se", "4a", 0.373, 0.2552, 0.6287], ["Se", "4a", 0.385, 0.4168, 0.129]], "relaxed_in": "r²SCAN+rVV10", "starting_structure": "a calculated one from the Alexandria database"}, "values": {"host_band_gap_eV": 2.88, "stable_charges": [1, 0], "transition_levels": [{"charges": "+1/0", "above_valence_band_eV": 2.84, "below_conduction_band_eV": 0.05, "kind": "shallow donor"}]}, "ground_state": {"method": "r²SCAN+rVV10", "program": "our DFT code", "energy_above_hull_meV_per_atom": 17, "magnetic_order": "none"}, "notes_on_the_results": {"notes": ["VASP then ran HSE06 on four of the defect's structures and on the perfect cell, with the atoms held. Those are the states that were stable in r²SCAN or might become so, and the hybrid hasn't tested any other charge. The valence-band top is the perfect cell's highest level, moved by r²SCAN's step from its k-point to the true top, and the gap of 2.9 eV is HSE06's by our DFT code.", "As the Fermi level rises through the gap, the defect's charge goes from +1 to 0. (+1/0) is shallow: no deeper state of its electron was found, and a hydrogen-like model with a calculated band mass of 0.2 free-electron masses binds it by roughly 0.048 eV. No negative state was found to be stable in the gap (though the crossing (+1/−1) lies only 0.24 eV inside the conduction band).", "Counting from the valence-band top, the study from r²SCAN+rVV10's energies, in the same gap, has (+1/0) shallow, about 0.048 eV from the conduction-band bottom by a hydrogen-like model.", "At a charge of +1, it has 4 Se at 2.69 Å, where Cd had 4 Se at 2.65 Å.", "A shallow level's depth isn't the hybrid's own, since the model takes its mass and permittivity from the study in r²SCAN. HSE06 often makes so wide a gap too narrow, by a few tenths of an eV or, in the widest, by over 2 eV, so levels may lie further from one edge or both than is given, and one just inside the true gap may be missed."]}, "run_times": {"this_property": ["Our DFT code, r²SCAN single point, 2 runs (12 atoms): 19 s (36 k-points) and 56 s (5×5×5 k-mesh) on 4 vCPUs (Intel Xeon).", "Our DFT code, r²SCAN single point with band energies, 2 runs (12 atoms, 36 k-points): 28 s (bands at 13 k-points) and 73 s (bands at 78 k-points) on 4 vCPUs (Intel Xeon).", "Our DFT code, HSE06 single point with band energies (12 atoms, 36 k-points, bands at 1 k-point): 2.1 min on 16 vCPUs (AMD EPYC).", "Our DFT code, r²SCAN single point with band energies (12 atoms, 4×4×4 k-mesh, bands at 4 k-points): 20 s on 4 vCPUs (AMD EPYC).", "Our DFT code, r²SCAN DFPT Γ-point phonons, permittivity and Born charges with their ground state (12 atoms, 60 k-points, further k-points of its own for the field's response): 1.8 min on 16 vCPUs (AMD EPYC).", "pydefect, finite-size charge corrections, 10 runs: 2 to 3 s each on 4 vCPUs (AMD EPYC), summing to 23 s.", "Its runs, timed or not, include those on the perfect crystal, and the semilocal search for the defect's structures."]}}